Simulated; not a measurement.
{"formula": "Ta2Ni4Zn3", "space_group": "P-3m1", "property": "plasma frequency and Fermi velocity", "method": {"name": "r²SCAN", "program": "The DFT code and BoltzTraP2 26.3.1", "known_error": "In our tests on 28 metals, its plasma frequencies missed the measured ones by 13% in the median and were mostly too high, most of all in the magnets Fe and FeSn, at 1.7 and 2.6 times the measured."}, "notes": ["BoltzTraP2 interpolated the bands from 564 irreducible k-points. The sums over the Fermi surface are at 300 K, without spin–orbit coupling. The plasma frequency is Drude's, unscreened. All electrons are taken to have one mean free path λ, which isn't calculated. Correlations that make electrons heavier are left out."], "structure": {"cell": {"a": 4.155, "c": 7.791}, "sites": [["Ta", "2d", "1/3", "2/3", 0.2178], ["Ni", "2c", 0, 0, 0.3431], ["Ni", "2d", "1/3", "2/3", 0.8962], ["Zn", "1a", 0, 0, 0], ["Zn", "2d", "1/3", "2/3", 0.5719]], "relaxed_in": "r²SCAN", "starting_structure": "a calculated one from the Alexandria database"}, "values": {"plasma_frequency_eV": 3.56, "rms_fermi_velocity_1e5_m_per_s": 3.1, "resistivity_times_mean_free_path_1e-16_ohm_m2": 13.1, "lowest_plasma_frequency_eV": 3.5, "highest_plasma_frequency_eV": 3.68, "resistivity_times_mean_free_path_along_best_axis_1e-16_ohm_m2": 12.5, "resistivity_times_mean_free_path_along_worst_axis_1e-16_ohm_m2": 13.4}, "ground_state": {"method": "r²SCAN", "program": "dft", "energy_above_hull_meV_per_atom": 78, "magnetic_order": "none"}, "notes_on_the_results": {"notes": ["The plasma frequency is 3.50 eV in the ab plane and 3.68 along c, with a root mean square of 3.56. On their own k-mesh, these sums have 0.65 states per eV and atom at the Fermi level.", "The resistivity times λ is 13.4 × 10⁻¹⁶ Ω m² in the ab plane and 12.5 along c, with a harmonic mean of 13.1."]}, "run_times": {"this_property": ["r²SCAN single point with band energies (9 atoms, 450 k-points, bands at 84 k-points): 20 s on 4 vCPUs (AMD EPYC).", "r²SCAN single point with band energies, 4 runs (9 atoms, 450 k-points): from 9 s (bands at 214 k-points) to 16 s (bands at 564 k-points) on 16 vCPUs (AMD EPYC), summing to 46 s.", "BoltzTraP2, band interpolation and Boltzmann transport, 3 runs (9 atoms, 6 bands): from 3 s (84 irreducible k-points) to 4 s (564 irreducible k-points) on 4 vCPUs (AMD EPYC), summing to 10 s.", "Together these used 14 vCPU-minutes."]}}